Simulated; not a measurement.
{"formula": "Pd20Te7", "space_group": "R-3", "property": "electron–phonon coupling and superconductivity", "method": {"name": "Harmonic phonons and their coupling to the electrons by linear response in PBEsol, without spin–orbit coupling, and then the isotropic Eliashberg equations, with an assumed μ* of 0.13, the conventional value (arXiv:cond-mat/9604124), which we take at the phonons' root mean square energy", "program": "dft", "known_error": "In our tests on 33 superconductors, which were without spin–orbit coupling, it missed the measured transition temperatures by a factor of about two on average, and 19 values of λ that are inferred from experiment by a factor of 1.4."}, "notes": ["The mesh of phonons stands for a supercell 11 Å wide. The electrons' smearing of 0.4 eV, with which the phonons were calculated, can hide a weak charge-density wave. For the sums over the Fermi surface, the phonons and their coupling were interpolated onto a much denser mesh.", "Our own script gets the gap at 0 K, which is Δ and not 2Δ, from the isotropic transition by Mitrović's fit, the coherence length from that gap, and the penetration depth from λ and the plasma energy, as means over directions for a crystal without defects.", "It's in PBEsol since the DFT code's linear response in r²SCAN, as we've set it up, could have outlasted the time that we give a run."], "caution": "Some of these results are doubtful; see the notes after them.", "structure": {"cell": {"a": 11.962, "c": 11.25}, "sites": [["Pd", "6c", 0, 0, 0.3787], ["Pd", "18f", -0.0037, 0.2263, 0.4543], ["Pd", "18f", 0.0342, 0.1719, 0.1803], ["Pd", "18f", 0.0543, 0.263, 0.9333], ["Te", "3a", 0, 0, 0], ["Te", "18f", 0.0335, 0.2315, 0.6858]], "relaxed_in": "r²SCAN", "starting_structure": "a calculated one from the Materials Project"}, "values": {"electron_phonon_coupling_lambda": 0.52, "lambda_by_the_element_that_moves": {"Pd": 0.4, "Te": 0.11}, "three_lowest_branches_share_of_lambda_percent": 21, "most_strongly_coupled_share_of_the_zone_that_gives_half_of_lambda_percent": 47, "superconducting_temperature_K": 0.63, "superconducting_temperature_at_other_mu_star_K": {"0.10": 1.1, "0.16": 0.34}, "superconducting_temperature_anisotropic_K": 0.67, "superconducting_temperature_by_mcmillans_formula_K": 0.76, "superconducting_temperature_by_allen_and_dynes_formula_K": 0.78, "superconducting_gap_meV": 0.096, "london_penetration_depth_nm": 100, "coherence_length_nm": 400, "sommerfeld_coefficient_with_phonon_enhancement_mJ_per_K2_per_mol_of_formula_units": 46, "states_of_both_spins_at_fermi_level_per_eV_per_atom": 0.48, "plasma_energy_eV": 2.4, "root_mean_square_fermi_speed_1e6_m_per_s": 0.28, "coupling_weighted_logarithmic_mean_phonon_energy_meV": 7.7, "coupling_weighted_root_mean_square_phonon_energy_meV": 11, "lambda_times_mean_square_phonon_energy_meV2": 61, "phonon_energy_below_which_half_of_lambda_lies_meV": 7.9, "highest_phonon_energy_meV": 25}, "ground_state": {"method": "r²SCAN", "program": "dft", "energy_above_hull_meV_per_atom": 0, "magnetic_order": "none"}, "notes_on_the_results": {"notes": ["The values aren't for the structure given, but for the one to which it relaxes again in PBEsol, where its volume is 3.2% smaller and its atoms move by up to 0.13 Å.", "The anisotropic transition temperature is from equations that let the gap vary over the Fermi surface, and follow the density of states away from the Fermi level. At a quarter of that temperature, the middle 90% of the states at the Fermi level have gaps of 0.086 to 0.117 meV, a spread of 30% of their mean. With a transition under 1 K, that spread is unsure, and isn't among the values.", "With an eighth of the points on the mesh for the Fermi surface, λ comes out within 1%, and the transition within 0.1 K. The density of states on the mesh for the Fermi surface is 3% above the converged one, so λ is probably about as much too high. The figure that is given for the states at the Fermi level is the converged one, and not the mesh's. The phonons' own mesh wasn't refined. At q = (0, 1, 0.5) and q = (0.5, 0, 0.5) in the reciprocal axes of the cell that is given, where a distortion would double the primitive cell, the phonons are merely interpolated, so an instability there could be missed."]}, "run_times": {"this_property": ["PBEsol single point (27 atoms, 3×3×3 k-mesh): 25 s on 4 vCPUs (Intel Xeon).", "PBEsol single point (27 atoms, 250 k-points): 30 s on 16 vCPUs (Intel Xeon).", "PBEsol relaxation (27 atoms, 100 k-points, 6 steps): 12 s on 16 vCPUs (AMD EPYC).", "PBEsol DFPT electron–phonon coupling with its ground state, Boltzmann resistivity and Eliashberg equations (27 atoms, 108 k-points, 4-point q-mesh, 2,048-point fine k- and q-mesh): 62 min on 60 vCPUs (Intel Xeon).", "Together these used 62 vCPU-hours."]}}